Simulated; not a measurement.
{"formula": "ErAl3(BO3)4", "space_group": "R32", "property": "Pockels effect", "method": {"name": "r²SCAN perturbation theory for χ⁽²⁾, the Raman tensors, the Born charges and the vibrations at Γ, in a clamped cell at 0 K and at low optical frequency", "program": "Our DFT code, with our own scripts for combining those by Veithen, Gonze and Ghosez's formula", "known_error": "In our tests on ten bulk crystals with gaps over 1.5 eV in r²SCAN, a main entry was typically 16% from the measured one and 0.6 to 1.3 times it, but three or four times off against films of AlN and GaN, and other entries were rougher."}, "notes": ["r is in Voigt's notation, with x along a and z along c. Symmetry gives the entries that aren't listed, and all change sign in the inverted crystal.", "Each largest value is over all polarisations of the light and directions of the field. The field's sense, which isn't given, is the one that makes r positive, and its parts' signs follow that.", "A field E changes the refractive index n by −n³rE/2.", "The tests that give the known error had no compound of Er.", "The remaining notes are on the crystal's structure and ground state.", "Er is calculated as trivalent, with its 4f electrons held in the core, so their moment and levels are left out. Its PAW file is pslibrary's, regenerated with an added f projector that was set by agreement with VASP.", "The gap in r²SCAN is usually too narrow, but the 4f levels that are left out, above all Pr's and Tb's, can really lie inside a wide gap, and make the real one narrower still."], "structure": {"cell": {"a": 9.269, "c": 7.2}, "sites": [["Er", "3a", 0, 0, 0], ["Al", "9d", 0.5556, 0, 0], ["B", "3b", 0, 0, 0.5], ["B", "9e", 0.4435, 0, 0.5], ["O", "9e", 0.5918, 0, 0.5], ["O", "9e", 0.8512, 0, 0.5], ["O", "18f", 0.0328, 0.2159, 0.1867]], "relaxed_in": "r²SCAN", "starting_structure": "a measured one from the Crystallography Open Database"}, "values": {"largest_r_pm_per_V": 1.36, "largest_n3r_pm_per_V": 7.6, "largest_n3r_over_the_permittivity_along_the_field_pm_per_V": 0.79, "of_the_largest_r": {"light_polarised": "at θ = 85° from z and φ = 30° from x", "field": "along b", "electrons_part_pm_per_V": 0.69, "ions_part_pm_per_V": 0.66, "clamped_permittivity_along_the_field": 9.66, "vibrations_that_give_most": [{"frequency_cm-1": 104, "part_pm_per_V": 0.24, "kinetic_energy": "56% on Er, 29% on O and 10% on Al"}, {"frequency_cm-1": 498, "part_pm_per_V": 0.1, "kinetic_energy": "52% on Al and 45% on O"}, {"frequency_cm-1": 376, "part_pm_per_V": 0.08, "kinetic_energy": "74% on O and 22% on Al"}]}, "r_pm_per_V": {"r11": -1.35, "r41": -0.11}, "electrons_parts_pm_per_V": {"r11": -0.7, "r41": 0.0}, "ions_parts_pm_per_V": {"r11": -0.65, "r41": -0.11}, "refractive_indices_for_light_polarised": {"across c": 1.777, "along c": 1.704}}, "ground_state": {"method": "r²SCAN", "program": "our DFT code", "energy_above_hull_meV_per_atom": 0, "magnetic_order_without_4f_moments": "none"}, "notes_on_the_results": {"notes": ["The electrons' response keeps r²SCAN's own gap, which is about 6.5 eV on its k-mesh, though a mesh can miss the band edges. The cell is clamped, as above its acoustic resonances, so the part that a piezoelectric strain adds is left out.", "The product n³r is largest for about the same light and field as r.", "The ratio of n³r to the clamped permittivity along the field is largest for about the same light and field as r."]}, "run_times": {"this_property": ["Our DFT code, r²SCAN DFPT Raman tensors and χ⁽²⁾ with their ground state (20 atoms, 3×3×3 k-mesh, 4×4×4 k-mesh for the field's response in a reduced basis): 6.1 min on 16 vCPUs (Intel Xeon).", "Our DFT code, r²SCAN DFPT Γ-point phonons, permittivity and Born charges with their ground state (20 atoms, 4×4×4 k-mesh): 4.9 min on 16 vCPUs (AMD EPYC).", "Together these used 2.9 vCPU-hours."]}}